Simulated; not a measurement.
{"material": "amorphous Al₂O₃ on Ge₇Sn", "family": "amorphous insulators on silicon, germanium and other cubic channels", "design": {"channel": "Ge7Sn", "host": "Al", "guest": null, "share": 0.5, "nitrogen": 0}, "what": "one periodic stack of amorphous Al₂O₃ and Ge₇Sn(001), with two interfaces", "formula": "Al64Sn12Ge76O112", "method": "A stack is periodic, with two abrupt interfaces on Ge₇Sn(001), and has no native oxide, interlayer, hydrogen or fixed charge. The insulator has just enough extra anions to take the electrons of the faces' cut bonds. The channel is an unstrained, ordered cell of eight atoms, and not a random alloy. The insulator was melted and quenched between the faces by the learned potential PET-MAD, with every mass set to 25 u, under restraints that keep the channel whole, its back bonds free of anions, the anions apart and the film unpolarised. Then r²SCAN relaxed it for up to about eight steps at one k-point, with the channel's inner planes held, and lined up the two sides by the potentials at their atoms. The insulator's edges are medians over 6 cells of the glass alone, which PET-MAD quenched and r²SCAN relaxed. They are from PBE0 with 1/ε∞ of exact exchange, in one snapshot of PET-MAD's zero-point and 300 K vibrations. The channel's edges are HSE06's at r²SCAN's lattice, with the valence edge raised as spin–orbit coupling raises r²SCAN's. The code is our DFT code, but for the channel's lattice and spin–orbit shift and the glass's ε∞, which are VASP's.", "check_against_measurements": {"summary": "This method failed its check, against internal photoemission from one group on 12 channels and photoemission from seven groups on silicon. Between channels, a change in the insulator's conduction edge over the channel's valence edge was 0.68 eV off (root mean square), where 0.5 was allowed and predicting no change gives 0.70. A change of insulator was 0.69 eV off for electrons, against 0.64, and 0.87 for holes, against 0.92. Without silica, both were about twice as far off as predicting no change. Against internal photoemission, the conduction edges of insulators other than silica lay 0.5 eV too low on silicon, on average, and 0.5 eV too high on germanium. Barriers for holes were 0.7 eV too high on average, and Al₂O₃'s and HfO₂'s on silicon 0.9 to 2.3 eV too high. Nine of the alloy channels weren't compared, SiGe among them. The channel's gap, which the barrier for electrons subtracts, is unchecked, as are the density, the permittivity and the bonds.", "properties": {}}, "caveats": ["The potential feels no long-range field, and it sets where the ions near the interface end up, and so the interface's dipole. Melting eight pairs again in r²SCAN moved their mean barriers by up to 0.7 eV, and the standard errors leave that out.", "A stack has a gap if r²SCAN gives it over 0.3 eV at its one k-point. The others are averaged in, and the mean is unsound if they are the majority.", "By our own rule, a cell is partly crystallised if its cations' strongest Bragg peak is over half a perfect crystal's. Glassy ones have 0.15 to 0.4 of it, and some lie between.", "The hybrid's gaps of these glasses can miss those of real films by about 2 eV either way. Silica's is 9.9 eV against a measured 8.9 (Afanas'ev and Stesmans, 2000)."], "caution": "Some of these results are doubtful; see the notes after them.", "against_photoemission": "In this design's mean, the insulator's conduction edge over the channel's valence edge is 0.32 eV above one group's measured value, and the barrier for holes is 0.88 eV above what follows from that group's gap of the insulator.", "this_stack": {"electron_barrier_ev": 3.479, "hole_barrier_ev": 3.752, "r2scan_gap_at_one_k_point_ev": 0.611}, "mean_of_all_stacks": {"electron_barrier_ev": 3.149, "hole_barrier_ev": 4.082, "percent_with_a_gap": 90.0}, "partly_crystallised": false, "strongest_bragg_peak_of_the_cations": 0.154, "mean_atom_of_the_channel_faces": {"bonds_to_insulator_anions": 2.062, "bonds_to_insulator_cations": 0.062, "bonds_along_the_face": 0.0, "share_with_under_four_bonds": 0.062}, "largest_force_left_ev_angstrom": 0.286, "quench_ps": 13.8, "structure_from_learned_potential": {"lattice_angstrom": [[11.592, 0.0, 0.0], [0.0, 11.592, 0.0], [0.0, 0.0, 32.856]], "sites_fractional": [["Ge", 0.0126, 0.9889, 0.4484], ["Ge", 0.2929, 0.2804, 0.446], ["Ge", 0.0415, 0.5276, 0.4406], ["Ge", 0.232, 0.7402, 0.4375], ["Ge", 0.5454, 0.9956, 0.469], ["Ge", 0.7197, 0.2351, 0.4404], ["Ge", 0.4972, 0.4913, 0.4347], ["Ge", 0.7669, 0.8339, 0.4529], ["Ge", 0.1421, 0.3818, 0.3977], ["Sn", 0.4011, 0.0987, 0.4043], ["Ge", 0.1156, 0.8721, 0.3962], ["Sn", 0.3817, 0.6381, 0.3918], ["Ge", 0.6163, 0.3628, 0.3924], ["Sn", 0.8918, 0.1349, 0.4028], ["Ge", 0.621, 0.9096, 0.3968], ["Sn", 0.8591, 0.6384, 0.4104], ["Ge", 0.0128, 0.2614, 0.3542], ["Ge", 0.2457, 0.998, 0.3554], ["Ge", 0.9909, 0.7467, 0.3547], ["Ge", 0.2533, 0.5, 0.3506], ["Ge", 0.4934, 0.243, 0.351], ["Ge", 0.7594, 0.0109, 0.3532], ["Ge", 0.5188, 0.7677, 0.3519], ["Ge", 0.7482, 0.4991, 0.3564], ["Ge", 0.125, 0.125, 0.3102], ["Ge", 0.375, 0.375, 0.3102], ["Ge", 0.125, 0.625, 0.3102], ["Ge", 0.375, 0.875, 0.3102], ["Ge", 0.625, 0.125, 0.3102], ["Ge", 0.875, 0.375, 0.3102], ["Ge", 0.625, 0.625, 0.3102], ["Ge", 0.875, 0.875, 0.3102], ["Ge", 0.0041, 0.9959, 0.2675], ["Ge", 0.2459, 0.2541, 0.2675], ["Ge", 0.0041, 0.4959, 0.2675], ["Ge", 0.2459, 0.7541, 0.2675], ["Ge", 0.5041, 0.9959, 0.2675], ["Ge", 0.7459, 0.2541, 0.2675], ["Ge", 0.5041, 0.4959, 0.2675], ["Ge", 0.7459, 0.7541, 0.2675], ["Ge", 0.125, 0.375, 0.222], ["Sn", 0.375, 0.125, 0.222], ["Ge", 0.125, 0.875, 0.222], ["Sn", 0.375, 0.625, 0.222], ["Ge", 0.625, 0.375, 0.222], ["Sn", 0.875, 0.125, 0.222], ["Ge", 0.625, 0.875, 0.222], ["Sn", 0.875, 0.625, 0.222], ["Ge", 0.0041, 0.2541, 0.1764], ["Ge", 0.2459, 0.9959, 0.1764], ["Ge", 0.0041, 0.7541, 0.1764], ["Ge", 0.2459, 0.4959, 0.1764], ["Ge", 0.5041, 0.2541, 0.1764], ["Ge", 0.7459, 0.9959, 0.1764], ["Ge", 0.5041, 0.7541, 0.1764], ["Ge", 0.7459, 0.4959, 0.1764], ["Ge", 0.125, 0.125, 0.1338], ["Ge", 0.375, 0.375, 0.1338], ["Ge", 0.125, 0.625, 0.1338], ["Ge", 0.375, 0.875, 0.1338], ["Ge", 0.625, 0.125, 0.1338], ["Ge", 0.875, 0.375, 0.1338], ["Ge", 0.625, 0.625, 0.1338], ["Ge", 0.875, 0.875, 0.1338], ["Ge", 0.0019, 0.0014, 0.0921], ["Ge", 0.2515, 0.2451, 0.0916], ["Ge", 0.0082, 0.4946, 0.0903], ["Ge", 0.2499, 0.744, 0.0919], ["Ge", 0.5045, 0.9982, 0.0913], ["Ge", 0.7522, 0.2495, 0.0903], ["Ge", 0.5077, 0.4946, 0.0877], ["Ge", 0.7483, 0.7493, 0.0919], ["Ge", 0.1302, 0.3635, 0.0478], ["Sn", 0.3793, 0.1238, 0.0426], ["Ge", 0.1205, 0.8661, 0.0532], ["Sn", 0.3667, 0.6154, 0.0401], ["Ge", 0.6428, 0.3756, 0.0433], ["Sn", 0.9139, 0.1598, 0.0439], ["Ge", 0.6355, 0.8817, 0.0495], ["Sn", 0.8808, 0.6263, 0.0447], ["Ge", 0.0358, 0.2993, 0.9797], ["Ge", 0.2497, 0.9671, 0.0083], ["Ge", 0.9806, 0.7903, 0.0025], ["Ge", 0.2559, 0.4504, 0.9941], ["Ge", 0.4953, 0.2781, 0.0002], ["Ge", 0.7809, 0.0022, 0.0135], ["Ge", 0.4957, 0.7751, 0.0067], ["Ge", 0.7939, 0.4703, 0.9969], ["O", 0.9138, 0.064, 0.5649], ["Al", 0.7358, 0.2487, 0.8597], ["Al", 0.0399, 0.6528, 0.9157], ["Al", 0.3779, 0.8566, 0.7345], ["O", 0.2824, 0.2661, 0.5831], ["O", 0.5206, 0.7499, 0.9545], ["O", 0.0509, 0.6702, 0.7796], ["Al", 0.769, 0.6938, 0.5653], ["O", 0.6775, 0.0039, 0.8972], ["O", 0.2395, 0.8052, 0.7346], ["Al", 0.8808, 0.7378, 0.7144], ["Al", 0.2773, 0.1207, 0.6004], ["O", 0.0992, 0.7017, 0.6293], ["Al", 0.1085, 0.5479, 0.6465], ["O", 0.0421, 0.2344, 0.5294], ["O", 0.2313, 0.1663, 0.6517], ["O", 0.6378, 0.6246, 0.7221], ["O", 0.8841, 0.9068, 0.988], ["Al", 0.6604, 0.1421, 0.9258], ["O", 0.6236, 0.6973, 0.5467], ["Al", 0.3157, 0.4899, 0.5118], ["Al", 0.7399, 0.9802, 0.7318], ["O", 0.785, 0.224, 0.9137], ["O", 0.0141, 0.7877, 0.7015], ["O", 0.9709, 0.9328, 0.6238], ["O", 0.7318, 0.3174, 0.4839], ["O", 0.6608, 0.4584, 0.542], ["O", 0.4495, 0.7733, 0.7771], ["Al", 0.4871, 0.31, 0.9005], ["O", 0.3407, 0.7661, 0.6239], ["Al", 0.0613, 0.8347, 0.6539], ["O", 0.8954, 0.9055, 0.47], ["Al", 0.228, 0.6938, 0.5983], ["Al", 0.455, 0.7091, 0.6537], ["O", 0.3391, 0.3509, 0.8941], ["Al", 0.162, 0.4113, 0.8971], ["O", 0.884, 0.1827, 0.8482], ["Al", 0.4194, 0.33, 0.7512], ["Al", 0.9786, 0.6967, 0.8269], ["Al", 0.4392, 0.9866, 0.5647], ["O", 0.7653, 0.4024, 0.8599], ["Al", 0.1562, 0.6835, 0.7398], ["O", 0.79, 0.7957, 0.9258], ["O", 0.5915, 0.2144, 0.8799], ["Al", 0.7287, 0.1379, 0.6681], ["O", 0.2611, 0.6034, 0.774], ["Al", 0.0257, 0.0659, 0.6015], ["O", 0.3447, 0.0186, 0.6955], ["O", 0.655, 0.9833, 0.7771], ["O", 0.6702, 0.5856, 0.8074], ["O", 0.4531, 0.974, 0.7547], ["Al", 0.6192, 0.8547, 0.5449], ["O", 0.2303, 0.5413, 0.6081], ["O", 0.8487, 0.7646, 0.8334], ["O", 0.5404, 0.2301, 0.5465], ["O", 0.1807, 0.4539, 0.5298], ["O", 0.2745, 0.7778, 0.9132], ["O", 0.4572, 0.8507, 0.5423], ["Al", 0.1353, 0.4107, 0.7145], ["O", 0.5041, 0.0214, 0.8301], ["Al", 0.2322, 0.675, 0.8751], ["O", 0.4283, 0.9236, 0.8974], ["Al", 0.2001, 0.053, 0.6873], ["O", 0.9904, 0.4333, 0.4771], ["O", 0.723, 0.5499, 0.9598], ["O", 0.785, 0.5701, 0.5969], ["O", 0.2763, 0.3452, 0.7224], ["O", 0.625, 0.069, 0.7034], ["O", 0.3699, 0.8768, 0.9871], ["O", 0.0892, 0.0761, 0.7187], ["O", 0.1531, 0.0698, 0.5742], ["Al", 0.6488, 0.1378, 0.5865], ["Al", 0.6495, 0.5018, 0.8527], ["Al", 0.7098, 0.7199, 0.838], ["Al", 0.961, 0.5331, 0.7736], ["O", 0.1292, 0.5666, 0.7012], ["O", 0.7212, 0.0437, 0.9655], ["O", 0.3576, 0.3945, 0.7973], ["O", 0.2674, 0.2364, 0.4985], ["Al", 0.4738, 0.0939, 0.7177], ["Al", 0.5332, 0.8983, 0.7932], ["Al", 0.5664, 0.5743, 0.5223], ["O", 0.9561, 0.4729, 0.6423], ["O", 0.4025, 0.375, 0.6368], ["Al", 0.2174, 0.466, 0.7933], ["O", 0.1783, 0.005, 0.8874], ["O", 0.5909, 0.0042, 0.5646], ["O", 0.908, 0.5777, 0.908], ["O", 0.7901, 0.2748, 0.6829], ["Al", 0.6604, 0.3093, 0.53], ["Al", 0.7972, 0.5192, 0.6463], ["O", 0.765, 0.8438, 0.5734], ["O", 0.2285, 0.7416, 0.55], ["O", 0.0882, 0.4401, 0.7661], ["O", 0.3546, 0.6028, 0.8494], ["Al", 0.9114, 0.2262, 0.5626], ["O", 0.5428, 0.2385, 0.9494], ["O", 0.9061, 0.3817, 0.9738], ["Al", 0.4002, 0.8233, 0.9363], ["Al", 0.7722, 0.6493, 0.9231], ["Al", 0.5614, 0.9441, 0.8708], ["Al", 0.1565, 0.1331, 0.5219], ["Al", 0.2781, 0.9019, 0.8762], ["O", 0.5214, 0.4307, 0.8657], ["O", 0.6434, 0.4538, 0.6605], ["Al", 0.9492, 0.0808, 0.7322], ["O", 0.3716, 0.4172, 0.4644], ["O", 0.9064, 0.2099, 0.7601], ["O", 0.8392, 0.0533, 0.6967], ["Al", 0.8436, 0.1305, 0.8], ["O", 0.1672, 0.5648, 0.9103], ["O", 0.6826, 0.6263, 0.8808], ["O", 0.0419, 0.7392, 0.9581], ["O", 0.183, 0.9277, 0.6551], ["Al", 0.8042, 0.9434, 0.9268], ["O", 0.0086, 0.3553, 0.8887], ["Al", 0.3501, 0.7571, 0.5215], ["Al", 0.5471, 0.522, 0.6987], ["O", 0.0079, 0.3274, 0.703], ["O", 0.1579, 0.3829, 0.9546], ["O", 0.0392, 0.1888, 0.9402], ["Al", 0.312, 0.4148, 0.5948], ["Al", 0.5421, 0.3246, 0.6555], ["O", 0.4468, 0.2342, 0.6899], ["O", 0.1116, 0.0366, 0.4845], ["O", 0.3984, 0.4111, 0.5481], ["O", 0.1606, 0.3851, 0.6558], ["O", 0.1581, 0.6178, 0.4605], ["Al", 0.7301, 0.5608, 0.7586], ["O", 0.9862, 0.2146, 0.6149], ["O", 0.9196, 0.3884, 0.5553], ["Al", 0.6821, 0.7271, 0.6838], ["Al", 0.0828, 0.0341, 0.9264], ["O", 0.3168, 0.81, 0.4733], ["O", 0.7016, 0.19, 0.8098], ["O", 0.6421, 0.1133, 0.459], ["O", 0.7559, 0.8336, 0.7128], ["O", 0.2737, 0.7999, 0.8365], ["O", 0.8157, 0.6509, 0.6739], ["Al", 0.3448, 0.698, 0.8046], ["O", 0.8445, 0.6266, 0.5262], ["O", 0.4281, 0.5818, 0.6772], ["O", 0.7454, 0.0548, 0.6211], ["Al", 0.8143, 0.4951, 0.5492], ["O", 0.8709, 0.0035, 0.7709], ["O", 0.0773, 0.7158, 0.8677], ["O", 0.9415, 0.5395, 0.8273], ["Al", 0.8366, 0.9613, 0.5954], ["O", 0.5305, 0.4177, 0.7348], ["O", 0.8333, 0.442, 0.7533], ["O", 0.3534, 0.0965, 0.5459], ["O", 0.5997, 0.8251, 0.8384], ["O", 0.1502, 0.998, 0.9712], ["Al", 0.3864, 0.2503, 0.5413], ["O", 0.756, 0.2279, 0.5614], ["O", 0.3886, 0.3779, 0.9831], ["O", 0.8563, 0.6466, 0.7555], ["Al", 0.93, 0.1953, 0.8998], ["Al", 0.0483, 0.388, 0.5228], ["O", 0.9322, 0.0249, 0.9121], ["O", 0.4807, 0.1919, 0.7646], ["Al", 0.3665, 0.4447, 0.85], ["Al", 0.0121, 0.3288, 0.6494], ["O", 0.4391, 0.829, 0.6866], ["O", 0.1994, 0.4435, 0.8454], ["O", 0.6651, 0.879, 0.4927], ["Al", 0.9085, 0.46, 0.8712], ["O", 0.5893, 0.551, 0.4704], ["Al", 0.3069, 0.2947, 0.6708], ["O", 0.4106, 0.6129, 0.5177], ["O", 0.6132, 0.2127, 0.6318], ["Al", 0.8684, 0.316, 0.7252], ["Al", 0.5767, 0.113, 0.7954], ["O", 0.3772, 0.0037, 0.6134], ["Al", 0.3404, 0.9046, 0.6528], ["O", 0.5999, 0.7289, 0.6411]]}, "structure_after_r2scan": {"lattice_angstrom": [[11.592, 0.0, 0.0], [0.0, 11.592, 0.0], [0.0, 0.0, 32.856]], "sites_fractional": [["Ge", 0.9984, 0.9937, 0.4467], ["Ge", 0.2822, 0.2852, 0.4492], ["Ge", 0.0319, 0.5315, 0.4402], ["Ge", 0.2226, 0.7442, 0.4373], ["Ge", 0.533, 0.0116, 0.4715], ["Ge", 0.7129, 0.2448, 0.4425], ["Ge", 0.4872, 0.493, 0.4357], ["Ge", 0.7484, 0.8406, 0.4519], ["Ge", 0.1355, 0.3853, 0.3969], ["Sn", 0.3897, 0.1088, 0.4023], ["Ge", 0.108, 0.8765, 0.3969], ["Sn", 0.3735, 0.6403, 0.3935], ["Ge", 0.6114, 0.3687, 0.394], ["Sn", 0.8822, 0.1436, 0.4037], ["Ge", 0.6068, 0.9106, 0.3949], ["Sn", 0.8535, 0.6446, 0.4083], ["Ge", 0.0106, 0.2598, 0.3537], ["Ge", 0.2425, 0.9955, 0.355], ["Ge", 0.9909, 0.7486, 0.3539], ["Ge", 0.2531, 0.4994, 0.3506], ["Ge", 0.4953, 0.2455, 0.351], ["Ge", 0.7559, 0.0082, 0.354], ["Ge", 0.514, 0.7631, 0.3514], ["Ge", 0.7449, 0.5003, 0.3561], ["Ge", 0.125, 0.125, 0.3102], ["Ge", 0.375, 0.375, 0.3102], ["Ge", 0.125, 0.625, 0.3102], ["Ge", 0.375, 0.875, 0.3102], ["Ge", 0.625, 0.125, 0.3102], ["Ge", 0.875, 0.375, 0.3102], ["Ge", 0.625, 0.625, 0.3102], ["Ge", 0.875, 0.875, 0.3102], ["Ge", 0.0041, 0.9959, 0.2675], ["Ge", 0.2459, 0.2541, 0.2675], ["Ge", 0.0041, 0.4959, 0.2675], ["Ge", 0.2459, 0.7541, 0.2675], ["Ge", 0.5041, 0.9959, 0.2675], ["Ge", 0.7459, 0.2541, 0.2675], ["Ge", 0.5041, 0.4959, 0.2675], ["Ge", 0.7459, 0.7541, 0.2675], ["Ge", 0.125, 0.375, 0.222], ["Sn", 0.375, 0.125, 0.222], ["Ge", 0.125, 0.875, 0.222], ["Sn", 0.375, 0.625, 0.222], ["Ge", 0.625, 0.375, 0.222], ["Sn", 0.875, 0.125, 0.222], ["Ge", 0.625, 0.875, 0.222], ["Sn", 0.875, 0.625, 0.222], ["Ge", 0.0041, 0.2541, 0.1764], ["Ge", 0.2459, 0.9959, 0.1764], ["Ge", 0.0041, 0.7541, 0.1764], ["Ge", 0.2459, 0.4959, 0.1764], ["Ge", 0.5041, 0.2541, 0.1764], ["Ge", 0.7459, 0.9959, 0.1764], ["Ge", 0.5041, 0.7541, 0.1764], ["Ge", 0.7459, 0.4959, 0.1764], ["Ge", 0.125, 0.125, 0.1338], ["Ge", 0.375, 0.375, 0.1338], ["Ge", 0.125, 0.625, 0.1338], ["Ge", 0.375, 0.875, 0.1338], ["Ge", 0.625, 0.125, 0.1338], ["Ge", 0.875, 0.375, 0.1338], ["Ge", 0.625, 0.625, 0.1338], ["Ge", 0.875, 0.875, 0.1338], ["Ge", 0.0016, 0.0022, 0.092], ["Ge", 0.2507, 0.2458, 0.0916], ["Ge", 0.007, 0.4958, 0.0909], ["Ge", 0.2492, 0.7423, 0.0918], ["Ge", 0.5037, 0.9981, 0.0914], ["Ge", 0.7536, 0.2484, 0.09], ["Ge", 0.5059, 0.494, 0.0876], ["Ge", 0.7467, 0.7486, 0.092], ["Ge", 0.126, 0.3632, 0.048], ["Sn", 0.3757, 0.1216, 0.042], ["Ge", 0.1181, 0.8646, 0.0538], ["Sn", 0.3625, 0.6119, 0.039], ["Ge", 0.6395, 0.3727, 0.0434], ["Sn", 0.9095, 0.1535, 0.0414], ["Ge", 0.6308, 0.8781, 0.0494], ["Sn", 0.8788, 0.6255, 0.0449], ["Ge", 0.0295, 0.2989, 0.9812], ["Ge", 0.245, 0.965, 0.0089], ["Ge", 0.9794, 0.7879, 0.003], ["Ge", 0.2516, 0.443, 0.9948], ["Ge", 0.4903, 0.2772, 0.0005], ["Ge", 0.7759, 0.996, 0.014], ["Ge", 0.4902, 0.7719, 0.0072], ["Ge", 0.7878, 0.4711, 0.998], ["O", 0.893, 0.0766, 0.5659], ["Al", 0.7295, 0.2476, 0.8609], ["Al", 0.0329, 0.6468, 0.916], ["Al", 0.3592, 0.8495, 0.7366], ["O", 0.2583, 0.2672, 0.5854], ["O", 0.5131, 0.745, 0.9551], ["O", 0.0342, 0.6691, 0.7813], ["Al", 0.7671, 0.7139, 0.5565], ["O", 0.6694, 0.0026, 0.898], ["O", 0.2238, 0.7968, 0.7424], ["Al", 0.8707, 0.7472, 0.7163], ["Al", 0.2573, 0.1189, 0.6014], ["O", 0.0858, 0.7069, 0.6289], ["Al", 0.0932, 0.5576, 0.647], ["O", 0.0219, 0.2407, 0.5288], ["O", 0.2021, 0.1547, 0.6526], ["O", 0.6262, 0.6151, 0.7198], ["O", 0.8806, 0.9023, 0.9882], ["Al", 0.6539, 0.1406, 0.9268], ["O", 0.6163, 0.7114, 0.5438], ["Al", 0.3057, 0.4927, 0.5153], ["Al", 0.7179, 0.975, 0.735], ["O", 0.7787, 0.2225, 0.9147], ["O", 0.0018, 0.8004, 0.7028], ["O", 0.9527, 0.9433, 0.6243], ["O", 0.7183, 0.3154, 0.4886], ["O", 0.6497, 0.4722, 0.5425], ["O", 0.4391, 0.7653, 0.7779], ["Al", 0.4797, 0.3086, 0.9001], ["O", 0.3319, 0.7643, 0.6227], ["Al", 0.0394, 0.8376, 0.6534], ["O", 0.8767, 0.9119, 0.4665], ["Al", 0.2161, 0.6929, 0.5989], ["Al", 0.4515, 0.7105, 0.6514], ["O", 0.3321, 0.3482, 0.893], ["Al", 0.158, 0.4034, 0.8945], ["O", 0.8775, 0.1826, 0.849], ["Al", 0.4062, 0.3173, 0.7472], ["Al", 0.9662, 0.6962, 0.8287], ["Al", 0.4235, 0.9882, 0.5681], ["O", 0.7566, 0.4012, 0.861], ["Al", 0.1394, 0.6768, 0.7424], ["O", 0.7817, 0.7946, 0.926], ["O", 0.5851, 0.2131, 0.8804], ["Al", 0.6956, 0.1291, 0.6726], ["O", 0.245, 0.5917, 0.7728], ["Al", 0.0064, 0.0773, 0.6021], ["O", 0.3208, 0.0003, 0.699], ["O", 0.6319, 0.9802, 0.7792], ["O", 0.6572, 0.5874, 0.8075], ["O", 0.4212, 0.9685, 0.761], ["Al", 0.6053, 0.8672, 0.5448], ["O", 0.2148, 0.5398, 0.6112], ["O", 0.835, 0.7627, 0.833], ["O", 0.5228, 0.2397, 0.549], ["O", 0.1642, 0.4593, 0.5249], ["O", 0.2661, 0.7701, 0.9134], ["O", 0.4432, 0.8562, 0.5431], ["Al", 0.1013, 0.4136, 0.715], ["O", 0.4906, 0.0211, 0.8337], ["Al", 0.2227, 0.6714, 0.8741], ["O", 0.4174, 0.9193, 0.8994], ["Al", 0.1781, 0.04, 0.6884], ["O", 0.9725, 0.4369, 0.475], ["O", 0.7156, 0.5508, 0.9611], ["O", 0.7993, 0.6009, 0.5898], ["O", 0.2431, 0.3484, 0.727], ["O", 0.5928, 0.0519, 0.705], ["O", 0.362, 0.8719, 0.9877], ["O", 0.0651, 0.0744, 0.7175], ["O", 0.1323, 0.0735, 0.5736], ["Al", 0.6256, 0.1479, 0.5903], ["Al", 0.6415, 0.5004, 0.8527], ["Al", 0.6963, 0.7194, 0.839], ["Al", 0.9427, 0.5301, 0.7758], ["O", 0.1082, 0.5688, 0.7016], ["O", 0.7173, 0.0409, 0.9661], ["O", 0.362, 0.3941, 0.7929], ["O", 0.253, 0.2355, 0.5003], ["Al", 0.447, 0.0775, 0.7236], ["Al", 0.5122, 0.8946, 0.7966], ["Al", 0.5599, 0.5866, 0.521], ["O", 0.9531, 0.489, 0.6375], ["O", 0.3686, 0.3545, 0.6442], ["Al", 0.2102, 0.4473, 0.788], ["O", 0.1701, 0.0007, 0.8887], ["O", 0.574, 0.0134, 0.5659], ["O", 0.8994, 0.5749, 0.9094], ["O", 0.735, 0.2613, 0.6943], ["Al", 0.6437, 0.3209, 0.5344], ["Al", 0.8083, 0.5544, 0.6401], ["O", 0.7551, 0.8603, 0.569], ["O", 0.2179, 0.7327, 0.5497], ["O", 0.0658, 0.4377, 0.767], ["O", 0.3397, 0.5965, 0.8472], ["Al", 0.8898, 0.2377, 0.563], ["O", 0.5367, 0.237, 0.9497], ["O", 0.9022, 0.3853, 0.9747], ["Al", 0.3908, 0.8159, 0.9373], ["Al", 0.7643, 0.6481, 0.9237], ["Al", 0.5505, 0.9423, 0.8734], ["Al", 0.1336, 0.1378, 0.5222], ["Al", 0.2685, 0.8968, 0.8772], ["O", 0.5131, 0.4281, 0.8646], ["O", 0.6868, 0.4822, 0.6559], ["Al", 0.9257, 0.0773, 0.7319], ["O", 0.3657, 0.4161, 0.4677], ["O", 0.8939, 0.2095, 0.7597], ["O", 0.812, 0.0461, 0.6983], ["Al", 0.8357, 0.1322, 0.8009], ["O", 0.1577, 0.5567, 0.9068], ["O", 0.6742, 0.6235, 0.8815], ["O", 0.0383, 0.7318, 0.9588], ["O", 0.1665, 0.9194, 0.6548], ["Al", 0.7977, 0.9422, 0.9273], ["O", 0.0022, 0.3528, 0.8889], ["Al", 0.3395, 0.7584, 0.5222], ["Al", 0.5656, 0.5113, 0.6856], ["O", 0.9645, 0.3452, 0.7007], ["O", 0.1552, 0.3798, 0.9549], ["O", 0.034, 0.1883, 0.9411], ["Al", 0.2967, 0.4113, 0.6012], ["Al", 0.4908, 0.2915, 0.6682], ["O", 0.391, 0.2109, 0.6995], ["O", 0.0945, 0.0404, 0.4841], ["O", 0.3774, 0.4145, 0.5539], ["O", 0.1376, 0.3785, 0.6592], ["O", 0.1427, 0.6256, 0.4596], ["Al", 0.7174, 0.5636, 0.7586], ["O", 0.9657, 0.2271, 0.6145], ["O", 0.9024, 0.3987, 0.5529], ["Al", 0.6737, 0.7301, 0.6844], ["Al", 0.0757, 0.033, 0.9276], ["O", 0.3061, 0.8118, 0.4742], ["O", 0.6935, 0.1879, 0.8113], ["O", 0.6281, 0.1208, 0.4535], ["O", 0.7373, 0.8291, 0.7192], ["O", 0.2634, 0.7958, 0.8369], ["O", 0.8161, 0.6805, 0.6705], ["Al", 0.326, 0.693, 0.8023], ["O", 0.8242, 0.6366, 0.5156], ["O", 0.4444, 0.5695, 0.6639], ["O", 0.7244, 0.0632, 0.623], ["Al", 0.8044, 0.511, 0.5444], ["O", 0.8517, 0.0034, 0.7724], ["O", 0.0666, 0.7151, 0.8687], ["O", 0.9282, 0.5401, 0.8294], ["Al", 0.8175, 0.9733, 0.5966], ["O", 0.5122, 0.386, 0.7117], ["O", 0.8084, 0.4376, 0.7593], ["O", 0.3404, 0.1005, 0.5501], ["O", 0.5852, 0.8231, 0.8409], ["O", 0.1434, 0.9942, 0.9721], ["Al", 0.3675, 0.2539, 0.5451], ["O", 0.7347, 0.242, 0.5677], ["O", 0.3869, 0.3793, 0.9824], ["O", 0.8465, 0.64, 0.7524], ["Al", 0.924, 0.1938, 0.9007], ["Al", 0.0316, 0.3932, 0.521], ["O", 0.9256, 0.0244, 0.913], ["O", 0.4758, 0.1891, 0.7668], ["Al", 0.3585, 0.4393, 0.847], ["Al", 0.9896, 0.3413, 0.648], ["O", 0.4147, 0.8141, 0.6888], ["O", 0.1957, 0.423, 0.8411], ["O", 0.6489, 0.8948, 0.4917], ["Al", 0.8999, 0.4574, 0.8726], ["O", 0.5818, 0.5577, 0.4695], ["Al", 0.2613, 0.2845, 0.6754], ["O", 0.4033, 0.6146, 0.5179], ["O", 0.5727, 0.2044, 0.6374], ["Al", 0.8335, 0.3156, 0.7278], ["Al", 0.5664, 0.1117, 0.7996], ["O", 0.3575, 0.0016, 0.6161], ["Al", 0.3227, 0.8968, 0.6543], ["O", 0.5929, 0.753, 0.6422]]}, "definitions": "The barrier for holes is the channel's valence edge less the insulator's, and that for electrons is the insulator's conduction edge less the channel's. By our own rule, the glass's valence edge passes over one filled level for every 20 anions, which in oxides usually puts it 0.2 to 0.7 eV under the highest, and with nitrogen can put it further. Its conduction edge passes over up to as many empty levels that are spread over fewer than ten atoms.", "notes_on_the_results": {"caveats": ["The channel has next to no gap in this calculation, and any that the real one has would lower the barrier for electrons."]}, "run_times": ["r²SCAN and HSE06 on the channel's crystal in our DFT code (8 atoms): 55 s on 16 vCPUs (Intel Xeon).", "melt, quench and vibrations of the glass with PET-MAD, 6 runs (125 atoms): 1,840 to 2,189 s each on 4 vCPUs (Intel Xeon).", "r²SCAN relaxation of the glass in our DFT code, 6 runs (125 atoms): 111 to 282 s each on 16 vCPUs (AMD EPYC, Intel Xeon).", "levels of the glass in our DFT code, once with HSE06 and twice with dielectric-dependent PBE0, 6 runs (125 atoms): 141 to 354 s each on 16 vCPUs (AMD EPYC, Intel Xeon).", "melt and quench of the insulator on the channel with PET-MAD, 10 runs (264 atoms): 916 to 7,910 s each on 16 vCPUs (AMD EPYC, Intel Xeon).", "r²SCAN relaxation of the stack in our DFT code, 10 runs (264 atoms): 167 to 1,078 s each on 16 vCPUs (AMD EPYC, Intel Xeon)."]}